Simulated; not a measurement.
{"film": "amorphous In–Ga–Zn oxide (In:Ga:Zn = 1:2:1)", "defect": "one Cl in place of an O", "series": "Cl atoms in place of O in amorphous In–Ga–Zn oxide (In:Ga:Zn = 1:2:1), from site to site", "method": "Plane-wave PAW DFT in our DFT code, at the one k-point (¼, ¼, ¼) and at the film's own fixed lattice. r²SCAN found the structures, with the middle of a smooth cutoff at 330 eV in the searches and then at 540 eV. HSE06, DD-PBE0 and HISS are single points at those structures, at 510 eV. DD-PBE0 has 1/ε∞ = 0.287 of exact exchange, by the film's calculated ε∞, and HISS is a double range-separated hybrid. An even number of electrons was relaxed without spin, and then tested for a lower magnetic state in r²SCAN, but not in the hybrids. \"HSE06, relaxed\" is no single point, but has each structure converged again in HSE06. At each charge DFT relaxed starting structures about the site. Where a first round of those gave a form of the wanted sort, with an even number of electrons, a learned potential proposed more. The lowest form of that sort was taken, which needn't be the lowest in the cell. Where hops were searched, it then settled, step by step, into any lower minimum that it reaches with its charge kept, either over less than 0.2 eV or, if that minimum is no hop away, by a way no higher than its lowest hop. The film wasn't annealed about it. At +1 it's the ion Cl⁻ at the chosen O's site, or within 2.5 Å of it. At −1, r²SCAN searched for a form that traps two further electrons on metals, of which one lies within 4.2 Å of that site or of the ion. Where there is none, or the level (+1/−1) lies over the conduction edge, it's a shallow donor as far as this search shows, and any such trap is at most metastable. Its starts had the ion at or beside its site, so that form and level are for an ion that has had no time to diffuse away. Parting into a neutral vacancy and a distant ion is often lower, and is estimated apart, where both were calculated. That adds the vacancy's formation energy to that of the added ion that is its cell's lowest in r²SCAN, with no interaction or barrier. Charge 0 wasn't searched, since all three traps of one electron that we tested gave it to the band in a larger cell. A formation energy has the Fermi level at the same method's conduction edge, counts Cl from ½Cl₂ and O from ½O₂ at rest, and has Kumagai and Oba's correction for a charge's images. A level (q/q′) is the Fermi level at which those charges' lowest forms tie. Unless they say otherwise, levels are counted from the same method's conduction edge in the perfect cell, with its atoms at rest, so a positive one is in the band. The valence edge is that cell's highest filled level, and a level under it means that the holes would rather be in the band. Two charges' forms may lie at different places, and what is calculated from both then includes the energy of that move. The edges are from a 2×2×2 mesh through Γ. Electrons that spread over more than a quarter of the atoms are the band's, and give no value. Atoms' charges and spins, lengths and harmonic wavenumbers are r²SCAN's, the last with all but the defect's own atoms held. A free energy adds the ideal gases, those atoms' modes and an O₂'s spin states, less the chosen O's three modes for each O of the film that those atoms include or replace, and no other change in the film's vibrations or edges. To see whether the glass itself had relaxed, each of r²SCAN's forms was undone and relaxed, which can miss a gain. A form one hop away wasn't, and may include one. It's the end of a hop that was recorded, and others may end lower. In, Ga and Zn count as bonded to O, F or N within 2.65, 2.35 and 2.5 Å, and to Cl within 0.35 more. Two anions are bonded within 2.1 Å, or 2.3 with Cl. A metal's count of O leaves out an added O₂. Its bond to O is broken or made if it passes that length by 0.15 Å on both sides. Coordinates are in Å from the middle of the defect's anions, or from the O that has most of a lone hole, as are a form's distances to the chosen site and to other forms. The film's change leaves out any atom that is added or taken out, with its bonds.", "film's_making": "The film is modelled by 8 cubic, periodic and stoichiometric cells of 171 atoms, with no surface and no hydrogen of their own. A learned potential cooled each from a melt, at 10 K/ps from 1,900 to 700 K, at no pressure. r²SCAN relaxed the cells to zero pressure, though a cube keeps a shear stress of about 1 GPa, and aged them: it put a vacancy (neutral, and +2) or a proton at each O, or a hydride beside each metal atom, relaxed, undid that and relaxed again, and kept any form that was over 0.04 eV lower with no O–O or metal–metal bond. A wider search can still find lower ones. A sputtered or ALD film isn't made so, and its structure may differ.", "known_errors": "At 30 sites of ten such defects in three compositions, r²SCAN's search was repeated with up to twice the starts and other random shakes. Of their 55 forms, 51 kept their energy within 0.05 eV. The other four differed by 0.3 to 0.5 eV (20 to 35% of r²SCAN's mean gap), two each way, so a search can miss a lower form. The two that fell were among the five traps beside F or Cl, so the level (+1/−1) may well be too high, there by 0.15 eV. In cells four times as large, relaxed again in r²SCAN at the lower cutoff and with no new search, 55 formation energies moved by 0.13 eV, and 39 levels by 0.12 (root mean squares; both about 9% of that gap). Those of charged added O, of two holes and of two trapped electrons moved by up to 0.5. At the same structures, 16 r²SCAN levels differed in VASP by 0.04 eV, and 47 formation energies by 0.08 (root mean squares; 3 and 6% of that gap). At 15 sites this defect's formation energy at +1 was higher there, by 0.13 eV (9%) on average, for a reason that we haven't traced. From each method's conduction edge, 27 two-electron levels of added O, and of N, F or Cl in an O's place, lay on average 0.60 eV higher in r²SCAN than in the RPA with G₀W₀'s edge, and 0.42 higher in HSE06 (20 and 14% of G₀W₀'s gap). DD-PBE0's and HISS's differed from the RPA's by 2 and 4% of it (root mean squares).", "lab_check": "No energy or level of this defect in an amorphous film was compared with a measurement, so those and their trends with composition are unchecked. In crystals, the enthalpies of making ZnCl₂, GaCl₃ and InCl₃ from their metals' oxides and Cl₂, with O₂ given off, were compared with measured ones, at 298 K and with r²SCAN's harmonic modes. HSE06's were 0.06 eV off for each Cl (a root mean square; 25% of these small enthalpies), within our bar of 0.2 eV, r²SCAN's 28%, DD-PBE0's 24% and HISS's 9%. HSE06's changes between metals were off by 12% of the measured changes, within our bar of 50%. None has dispersion, which would lower these open crystals, so errors may cancel there. HSE06's gap of amorphous InGaZnO₄ is 21% under measured ones, and DD-PBE0's and HISS's are 8 to 9% over.", "cell": {"atoms": "In18 Ga36 Zn18 O99", "side_Å": 12.86, "film's_density_g/cm³": 5.66}, "site": "cell 1, site 132 (InGa2Zn), an O that was chosen at random, apart from its cell's others", "that_O_in_the_perfect_film": {"its_metals_(and_how_many_O_each_has)": "Ga at 1.84 Å (4 O), Ga at 1.93 Å (5 O), In at 2.10 Å (5 O), Zn at 2.30 Å (5 O)", "Bader_charge_e": -1.32, "electron's_potential_energy_over_the_mean_at_O_eV": -0.26, "atoms_within_3.5_Å_of_it_xyz": "O 0.00 0.00 0.00; Ga 1.52 -0.50 0.92; Ga -1.66 0.19 0.97; In -0.02 -0.88 -1.90; Zn 0.01 2.15 -0.80; O -1.75 1.87 0.13; O 1.29 0.61 2.34; O 0.15 1.24 -2.60; O 1.79 -2.27 0.64; O -1.12 -1.35 2.39; O -0.56 -2.74 -1.04; O -1.98 -0.57 -2.50; O 1.98 2.55 -0.54; O 3.25 0.21 0.55; O -3.27 -0.65 0.35; O -1.93 0.99 2.64; O 1.79 -1.72 -2.38"}, "cell's_gap_eV": {"r²SCAN": 1.49, "HSE06": 2.67, "DD-PBE0": 3.74, "HISS": 3.58, "HSE06, relaxed": 2.74}, "calculated_static_permittivity_in_the_correction": 12.2, "charges": [{"charge": "+1", "starting_structures": "35", "it_is": "a chloride ion", "its_anions": [{"atom": "Cl", "its_metals_(and_how_many_O_each_has)": "Ga at 2.27 Å (3 O), In at 2.49 Å (4 O), Zn at 2.65 Å (3 O)", "Bader_charge_e": -0.6}], "from_the_chosen_site_Å": 0.52, "film's_change": {"furthest_move": "Ga by 1.49 Å", "move_over_0.5_Å": "2 Ga, 3 O and 2 Zn", "bonds_broken": "1 Ga–O and 2 Zn–O", "bonds_made": "2 Ga–O and 2 Zn–O"}, "atoms_within_3.5_Å_xyz": "Cl 0.00 0.00 0.00; Ga -2.11 0.25 0.79; In 0.09 -1.29 -2.13; Zn 0.36 2.12 -1.54; O 1.71 -0.08 2.22; O 0.29 0.81 -2.94; O -1.63 0.37 2.57; O -2.28 2.05 0.71; O 2.18 2.13 -0.88; O -1.87 -0.90 -2.64; O -3.26 -0.99 0.09; Ga 2.66 -1.49 1.57; O 1.93 -2.79 0.52; O -0.48 -3.16 -1.30; Zn 0.41 -0.76 3.34", "its_own_atoms'_wavenumbers_cm⁻¹": [294, 247, 136], "formation_energy_eV": {"r²SCAN": 1.98, "HSE06": 2.29, "DD-PBE0": 2.68, "HISS": 2.64, "HSE06, relaxed": 2.32}, "of_which_the_images'_correction_in_r²SCAN_eV": 0.12, "to_add_for_a_free_energy_eV": {"against": "1 bar of Cl₂ and 0.2 bar of O₂"}}, {"charge": "−1", "starting_structures": "43, of which 25 shared their charge with a band, or had no bond to hold it", "it_is": "a chloride ion, with two electrons trapped near it", "its_anions": [{"atom": "Cl", "its_metals_(and_how_many_O_each_has)": "Ga at 2.19 Å (3 O), Zn at 2.58 Å (3 O), In at 2.99 Å (4 O)", "Bader_charge_e": -0.65}], "trapped_electrons": {"of_the_highest_filled_level": "Ga with 3 O has 23% (and gains 0.65 e), In with 4 O has 18% (and gains 0.50 e)", "closest_of_those_metals": "Ga–In at 2.54 Å, against 3.24 in the perfect film"}, "from_the_chosen_site_Å": 1.9, "film's_change": {"furthest_move": "O by 2.37 Å", "move_over_0.5_Å": "4 O, 2 Zn and 2 Ga", "bonds_broken": "3 Ga–O and 2 Zn–O", "bonds_made": "3 Ga–O and 2 Zn–O"}, "atoms_within_3.5_Å_xyz": "Cl 0.00 0.00 0.00; Ga -0.54 -1.64 1.35; Zn 1.66 1.36 -1.43; Ga -1.66 2.21 -0.43; O 0.40 2.69 -0.81; O -0.74 -0.50 2.79; In 1.51 -2.11 -1.49; O -1.06 2.47 1.31; O -2.07 -2.19 0.48; O -1.85 1.31 -2.06; O 1.51 -0.11 -2.67; O -0.48 -2.04 -2.31; O 2.51 -0.84 2.18; Ga 2.86 -1.80 0.63; Ga 0.80 3.19 1.01; Ga -0.36 1.28 3.21; Ga -2.02 -2.49 -1.39", "its_own_atoms'_wavenumbers_cm⁻¹": [344, 197, 125], "trapped_electrons'_Kohn–Sham_level_from_the_conduction_edge_eV": {"r²SCAN": -0.54, "HSE06": -1.19, "DD-PBE0": -2.13, "HISS": -1.75, "HSE06, relaxed": -1.28}, "formation_energy_eV": {"r²SCAN": 3.33, "HSE06": 3.22, "DD-PBE0": 2.77, "HISS": 3.03, "HSE06, relaxed": 3.18}, "of_which_the_images'_correction_in_r²SCAN_eV": 0.08, "to_add_for_a_free_energy_eV": {"against": "1 bar of Cl₂ and 0.2 bar of O₂"}}], "between_the_charges'_forms_in_r²SCAN_Å": {"+1 and −1": 1.6}, "levels_from_the_conduction_edge_eV": {"(+1/−1)": {"r²SCAN": 0.67, "HSE06": 0.47, "DD-PBE0": 0.05, "HISS": 0.19, "HSE06, relaxed": 0.43}}, "stablest_of_these_charges_at_the_conduction_edge,_before_any_hop": {"r²SCAN": "+1", "HSE06": "+1", "DD-PBE0": "+1", "HISS": "+1", "HSE06, relaxed": "+1"}, "those_methods_agree_on_it": true, "formation_energy_of_this_site's_bare_vacancy,_before_any_settling_elsewhere,_by_charge_eV": {"+2": {"r²SCAN": 3.63, "HSE06": 3.89, "DD-PBE0": 4.85, "HISS": 5.01, "HSE06, relaxed": 3.96}, "0": {"r²SCAN": 3.4, "HSE06": 3.16, "DD-PBE0": 3.23, "HISS": 3.52, "HSE06, relaxed": 3.16}}, "energy_of_filling_it_from_½Cl₂,_with_electrons_at_the_conduction_edge_eV": {"from charge 0 to +1": {"r²SCAN": -1.42, "HSE06": -0.87, "DD-PBE0": -0.55, "HISS": -0.88, "HSE06, relaxed": -0.84}, "from charge +2 to +1": {"r²SCAN": -1.65, "HSE06": -1.61, "DD-PBE0": -2.17, "HISS": -2.37, "HSE06, relaxed": -1.64}}, "if_it_parts_into_that_vacancy_and_a_distant_ion": {"added_ions_compared_in_this_cell": 1, "formation_energy_of_the_lowest_at_−1_eV": {"r²SCAN": -0.21, "HSE06": -0.07, "DD-PBE0": -0.55, "HISS": -0.49, "HSE06, relaxed": -0.11}, "its_sum_with_the_neutral_vacancy's_eV": {"r²SCAN": 3.19, "HSE06": 3.09, "DD-PBE0": 2.67, "HISS": 3.03, "HSE06, relaxed": 3.05}, "that_sum_over_the_searched_form_at_−1_eV": {"r²SCAN": -0.14, "HSE06": -0.13, "DD-PBE0": -0.1, "HISS": 0.0, "HSE06, relaxed": -0.13}, "level_(+1/−1)_with_that_sum,_from_the_conduction_edge_eV": {"r²SCAN": 0.61, "HSE06": 0.4, "DD-PBE0": 0.0, "HISS": 0.19, "HSE06, relaxed": 0.37}}, "notes": ["At charge −1, in r²SCAN, the highest filled level lies within 0.55 eV of the conduction edge, so in a larger cell the band may take its electrons.", "At charge −1 the ion lies 1.9 Å from its site, so that form may be better seen as an added ion near a neutral vacancy.", "At charge +1, the film doesn't go back once the defect is undone, but in r²SCAN stays 0.15 eV over where it began.", "At charge −1, the film doesn't go back once the defect is undone, but in r²SCAN stays 0.40 eV over where it began.", "In r²SCAN, HSE06, DD-PBE0, HISS and relaxed HSE06 it's a shallow donor here, unless the ion can leave its site behind, and this form at −1 is at most metastable."], "note_on_the_runs": "A run of rough relaxations has up to four, with the time of all and the steps of the longest.", "run_times": ["rough r²SCAN relaxations of a search, in our DFT code, 38 runs (171 atoms): 71 to 4,076 s each on 4 vCPUs (AMD EPYC, Intel Xeon).", "relaxations with a learned potential, and not DFT (171 atoms): 6 s on one shared H100.", "r²SCAN relaxation and single point, in our DFT code, 4 runs (171 atoms): 261 to 452 s each on 8 vCPUs (Intel Xeon).", "single points in HSE06, DD-PBE0, HISS, with the search for lower states, in our DFT code, 2 runs (171 atoms): 51 to 58 s each on one H100.", "HSE06 relaxation and single point, in our DFT code, 2 runs (171 atoms): 28 to 31 s each on one H100.", "r²SCAN force constants by finite differences, in our DFT code, 3 runs (171 atoms): 257 to 762 s each on 8 vCPUs (AMD EPYC, Intel Xeon).", "the molecule Cl₂ in each method, with its modes, in our DFT code (2 atoms): 184 s on 8 vCPUs (Intel Xeon).", "the molecule O₂ in each method, in our DFT code (2 atoms): 88 s on one H200.", "rough r²SCAN relaxations of a search, in our DFT code (171 atoms): 63 s on 8 vCPUs (AMD EPYC).", "r²SCAN relaxation and single point, in our DFT code (171 atoms): 17 s on one H200.", "single points in HSE06, DD-PBE0, HISS, with the search for lower states, in our DFT code (171 atoms): 40 s on one H200.", "HSE06 relaxation and single point, in our DFT code (171 atoms): 20 s on one H200.", "single points in r²SCAN, HSE06, DD-PBE0, HISS, with the search for lower states, in our DFT code (171 atoms): 133 s on one H200.", "single points in HSE06, with the search for lower states, in our DFT code (171 atoms): 36 s on one H200."]}